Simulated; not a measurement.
{"formula": "LaZn2Al2", "space_group": "I4/mmm", "property": "surface energy and work function", "of": {"face": "(1 1 2)", "termination": "Zn, with LaAl2 at 0.60 Å beneath it as cut"}, "method": {"name": "r²SCAN on a slab", "program": "dft", "known_error": "In our r²SCAN tests, work functions were 0.2 eV too low on average and up to 0.7 (37 faces of 16 crystals), and five elements' mean surface energies within 21% of measurement; compounds' are untested."}, "notes": ["The surface stress is rough: in our test on one face of a metal, it went from 0.8 to 1.9 N/m with the mesh and the thickness.", "The cut breaks 10.7 La–Al (3.47 Å), 10.7 La–Zn (3.25 Å), 10.7 Zn–Al (2.60 Å) and 5.3 Al–Al (3.00 Å) bonds per nm², for the two new faces together.", "The slab is bare and stoichiometric. A learned potential (PET-OMat) chose its cut and starting positions, from which r²SCAN relaxed it. A reconstruction may have been missed, and no other thickness was tried."], "structure": {"cell": {"a": 4.245, "c": 10.96}, "sites": [["La", "2a", 0, 0, 0], ["Zn", "4e", 0, 0, 0.3866], ["Al", "4d", 0, 0.5, 0.25]], "relaxed_in": "r²SCAN", "starting_structure": "a measured one from the Crystallography Open Database", "slab": {"atoms": 30, "thickness_A": 15.8, "surface_cell": {"a": 6.0, "b": 6.25, "gamma": 90.0}}}, "values": {"surface_energy_J_per_m2": 1.18, "work_function_eV": 3.67, "tensile_surface_stress_averaged_over_directions_N_per_m": 0.9, "outer_atoms_move_out_from_slab_middle_A": {"Zn": -0.18}}, "ground_state": {"method": "r²SCAN", "program": "dft", "energy_above_hull_meV_per_atom": 0, "magnetic_order": "none"}, "run_times": {"this_property": ["The learned potential PET-OMat, first guess at the structure, which DFT may not use (5 atoms): 12 s on 4 vCPUs (Intel Xeon).", "The learned potential PET-OMat, screening and relaxations of candidate slabs, 3 runs (at most 112 atoms): from 28 s (1 face) to 2.2 min (12 faces) on 16 vCPUs, summing to 3.2 min.", "r²SCAN relaxation in a fixed cell (30 atoms, 36 k-points, cell with vacuum, 4 steps): 93 s on 4 vCPUs (Intel Xeon 6975P-C).", "r²SCAN relaxation in a fixed cell, 4 runs (cell with vacuum): from 14 s (15 atoms, 81 k-points, 4 steps) to 50 s (40 atoms, 36 k-points, 5 steps) on 16 vCPUs (AMD EPYC), summing to 2.1 min.", "r²SCAN single point, 6 runs: from 17 s (10 atoms, 972 k-points) to 35 s (40 atoms, 65 k-points, cell with vacuum) on 16 vCPUs (AMD EPYC), summing to 2.7 min.", "r²SCAN single point, 4 runs: from 30 s (5 atoms, 2,025 k-points) to 44 s (5 atoms, 2,873 k-points) on 4 vCPUs (AMD EPYC), summing to 2.4 min.", "Together these used 2.4 vCPU-hours.", "These runs were for 5 cuts of its faces together."]}}